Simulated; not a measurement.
{"material": "amorphous Ga₁O₁.₂₉N₀.₁₄ on GaAs", "family": "amorphous insulators on silicon, germanium and other cubic channels", "design": {"channel": "GaAs", "host": "Ga", "guest": null, "share": 0.2, "nitrogen": 0.1}, "what": "one periodic stack of amorphous Ga₁O₁.₂₉N₀.₁₄ and GaAs(001), with two interfaces", "formula": "Ga113As40N11O93", "method": "A stack is periodic, with two abrupt interfaces on GaAs(001), and has no native oxide, interlayer, hydrogen or fixed charge. Both of the channel's faces end in Ga. The insulator has just enough extra anions to take the electrons of the faces' cut bonds. The insulator was melted and quenched between the faces by the learned potential PET-MAD, with every mass set to 25 u, under restraints that keep the channel whole, its back bonds free of anions, the anions apart and the film unpolarised. Then r²SCAN relaxed it for up to about eight steps at one k-point, with the channel's inner planes held, and lined up the two sides by the potentials at their atoms. The insulator's edges are medians over 6 cells of the glass alone, which PET-MAD quenched and r²SCAN relaxed. They are from PBE0 with 1/ε∞ of exact exchange, in one snapshot of PET-MAD's zero-point and 300 K vibrations. The channel's edges are HSE06's at r²SCAN's lattice, with the valence edge raised as spin–orbit coupling raises r²SCAN's. The code is our DFT code, but for the channel's lattice and spin–orbit shift and the glass's ε∞, which are VASP's.", "check_against_measurements": {"summary": "This method failed its check, against internal photoemission from one group on 12 channels and photoemission from seven groups on silicon. Between channels, a change in the insulator's conduction edge over the channel's valence edge was 0.68 eV off (root mean square), where 0.5 was allowed and predicting no change gives 0.70. A change of insulator was 0.69 eV off for electrons, against 0.64, and 0.87 for holes, against 0.92. Without silica, both were about twice as far off as predicting no change. Against internal photoemission, the conduction edges of insulators other than silica lay 0.5 eV too low on silicon, on average, and 0.5 eV too high on germanium. Barriers for holes were 0.7 eV too high on average, and Al₂O₃'s and HfO₂'s on silicon 0.9 to 2.3 eV too high. Nine of the alloy channels weren't compared, SiGe among them. The channel's gap, which the barrier for electrons subtracts, is unchecked, as are the density, the permittivity and the bonds.", "properties": {}}, "caveats": ["The potential feels no long-range field, and it sets where the ions near the interface end up, and so the interface's dipole. Melting eight pairs again in r²SCAN moved their mean barriers by up to 0.7 eV, and the standard errors leave that out.", "A stack has a gap if r²SCAN gives it over 0.3 eV at its one k-point. The others are averaged in, and the mean is unsound if they are the majority.", "By our own rule, a cell is partly crystallised if its cations' strongest Bragg peak is over half a perfect crystal's. Glassy ones have 0.15 to 0.4 of it, and some lie between.", "The hybrid's gaps of these glasses can miss those of real films by about 2 eV either way. Silica's is 9.9 eV against a measured 8.9 (Afanas'ev and Stesmans, 2000)."], "this_stack": {"electron_barrier_ev": -0.282, "hole_barrier_ev": 3.335, "r2scan_gap_at_one_k_point_ev": 0.914}, "mean_of_all_stacks": {"electron_barrier_ev": -0.287, "hole_barrier_ev": 3.343, "percent_with_a_gap": 100.0}, "partly_crystallised": false, "strongest_bragg_peak_of_the_cations": 0.202, "mean_atom_of_the_channel_faces": {"bonds_to_insulator_anions": 2.062, "bonds_to_insulator_cations": 0.375, "bonds_along_the_face": 0.0, "share_with_under_four_bonds": 0.0}, "largest_force_left_ev_angstrom": 0.123, "quench_ps": 14.7, "structure_from_learned_potential": {"lattice_angstrom": [[11.336, 0.0, 0.0], [0.0, 11.336, 0.0], [0.0, 0.0, 32.852]], "sites_fractional": [["Ga", 0.0362, 0.032, 0.4256], ["Ga", 0.2703, 0.2435, 0.4314], ["Ga", 0.0057, 0.4727, 0.4311], ["Ga", 0.2691, 0.7643, 0.4328], ["Ga", 0.4849, 0.9722, 0.4296], ["Ga", 0.7729, 0.2709, 0.4375], ["Ga", 0.4772, 0.4863, 0.43], ["Ga", 0.7601, 0.7754, 0.4366], ["As", 0.1389, 0.3706, 0.3862], ["As", 0.3856, 0.12, 0.3867], ["As", 0.1355, 0.8779, 0.3874], ["As", 0.3764, 0.6293, 0.3877], ["As", 0.6307, 0.3774, 0.3923], ["As", 0.8749, 0.1309, 0.3904], ["As", 0.6311, 0.8746, 0.3878], ["As", 0.8904, 0.6359, 0.3948], ["Ga", 0.0026, 0.2533, 0.3453], ["Ga", 0.2544, 0.0036, 0.3439], ["Ga", 0.0037, 0.7521, 0.3463], ["Ga", 0.2509, 0.5042, 0.3444], ["Ga", 0.5076, 0.2534, 0.3461], ["Ga", 0.7517, 0.0049, 0.3457], ["Ga", 0.5045, 0.7503, 0.3449], ["Ga", 0.7569, 0.5095, 0.3493], ["As", 0.125, 0.125, 0.3019], ["As", 0.375, 0.375, 0.3019], ["As", 0.125, 0.625, 0.3019], ["As", 0.375, 0.875, 0.3019], ["As", 0.625, 0.125, 0.3019], ["As", 0.875, 0.375, 0.3019], ["As", 0.625, 0.625, 0.3019], ["As", 0.875, 0.875, 0.3019], ["Ga", 0.0, 0.0, 0.2588], ["Ga", 0.25, 0.25, 0.2588], ["Ga", 0.0, 0.5, 0.2588], ["Ga", 0.25, 0.75, 0.2588], ["Ga", 0.5, 0.0, 0.2588], ["Ga", 0.75, 0.25, 0.2588], ["Ga", 0.5, 0.5, 0.2588], ["Ga", 0.75, 0.75, 0.2588], ["As", 0.125, 0.375, 0.2157], ["As", 0.375, 0.125, 0.2157], ["As", 0.125, 0.875, 0.2157], ["As", 0.375, 0.625, 0.2157], ["As", 0.625, 0.375, 0.2157], ["As", 0.875, 0.125, 0.2157], ["As", 0.625, 0.875, 0.2157], ["As", 0.875, 0.625, 0.2157], ["Ga", 0.0, 0.25, 0.1725], ["Ga", 0.25, 0.0, 0.1725], ["Ga", 0.0, 0.75, 0.1725], ["Ga", 0.25, 0.5, 0.1725], ["Ga", 0.5, 0.25, 0.1725], ["Ga", 0.75, 0.0, 0.1725], ["Ga", 0.5, 0.75, 0.1725], ["Ga", 0.75, 0.5, 0.1725], ["As", 0.125, 0.125, 0.1294], ["As", 0.375, 0.375, 0.1294], ["As", 0.125, 0.625, 0.1294], ["As", 0.375, 0.875, 0.1294], ["As", 0.625, 0.125, 0.1294], ["As", 0.875, 0.375, 0.1294], ["As", 0.625, 0.625, 0.1294], ["As", 0.875, 0.875, 0.1294], ["Ga", 0.0045, 0.9945, 0.0855], ["Ga", 0.2492, 0.2493, 0.0859], ["Ga", 0.0038, 0.4961, 0.0863], ["Ga", 0.2578, 0.7469, 0.0833], ["Ga", 0.5044, 0.9948, 0.0845], ["Ga", 0.7564, 0.2443, 0.0841], ["Ga", 0.5041, 0.5003, 0.0851], ["Ga", 0.7498, 0.7526, 0.0866], ["As", 0.1266, 0.3736, 0.0424], ["As", 0.3752, 0.1218, 0.0423], ["As", 0.1313, 0.8742, 0.0383], ["As", 0.3894, 0.6272, 0.0397], ["As", 0.6368, 0.3809, 0.0411], ["As", 0.8826, 0.113, 0.0416], ["As", 0.6286, 0.8687, 0.0401], ["As", 0.8828, 0.6309, 0.046], ["Ga", 0.0088, 0.2394, 0.999], ["Ga", 0.2301, 0.0256, 0.9957], ["Ga", 0.9944, 0.753, 0.9974], ["Ga", 0.2679, 0.4893, 0.0015], ["Ga", 0.4857, 0.2707, 0.0053], ["Ga", 0.7766, 0.9684, 0.9978], ["Ga", 0.5215, 0.7402, 0.9897], ["Ga", 0.7436, 0.5367, 0.0007], ["O", 0.0287, 0.4411, 0.9071], ["O", 0.878, 0.3883, 0.4549], ["O", 0.6967, 0.1532, 0.8874], ["O", 0.6401, 0.956, 0.5488], ["O", 0.3122, 0.2362, 0.9012], ["Ga", 0.6862, 0.0791, 0.6887], ["Ga", 0.6969, 0.3101, 0.8714], ["O", 0.194, 0.0407, 0.8339], ["O", 0.9582, 0.8063, 0.5491], ["Ga", 0.0998, 0.5828, 0.9214], ["Ga", 0.7117, 0.0276, 0.499], ["Ga", 0.7415, 0.0415, 0.5855], ["O", 0.3128, 0.0189, 0.7527], ["O", 0.329, 0.8266, 0.8701], ["O", 0.4948, 0.389, 0.7574], ["N", 0.4585, 0.8877, 0.7061], ["N", 0.0302, 0.1168, 0.6984], ["Ga", 0.4406, 0.7042, 0.8032], ["Ga", 0.8868, 0.4433, 0.5099], ["O", 0.4262, 0.7399, 0.5487], ["Ga", 0.0353, 0.3229, 0.8642], ["Ga", 0.7661, 0.8306, 0.6503], ["O", 0.8033, 0.8998, 0.4751], ["Ga", 0.6019, 0.8001, 0.7236], ["O", 0.7109, 0.4443, 0.517], ["O", 0.8141, 0.706, 0.8919], ["O", 0.3649, 0.1516, 0.5968], ["O", 0.0293, 0.7211, 0.9416], ["Ga", 0.4464, 0.1144, 0.5085], ["Ga", 0.5712, 0.9593, 0.8462], ["O", 0.544, 0.8104, 0.8251], ["Ga", 0.3092, 0.2414, 0.6419], ["O", 0.3776, 0.3778, 0.9807], ["Ga", 0.9164, 0.5266, 0.7334], ["N", 0.8512, 0.0494, 0.5415], ["Ga", 0.8754, 0.3936, 0.9269], ["Ga", 0.5721, 0.8108, 0.5634], ["O", 0.782, 0.213, 0.6804], ["O", 0.5206, 0.2254, 0.9519], ["N", 0.1207, 0.7637, 0.6292], ["N", 0.3987, 0.557, 0.8215], ["Ga", 0.1069, 0.778, 0.5707], ["N", 0.7892, 0.7929, 0.7981], ["O", 0.69, 0.7234, 0.6841], ["Ga", 0.5826, 0.5166, 0.7419], ["N", 0.4821, 0.0342, 0.8889], ["O", 0.5015, 0.5177, 0.4857], ["O", 0.9265, 0.2064, 0.6118], ["O", 0.5894, 0.8267, 0.6188], ["O", 0.6776, 0.6919, 0.5468], ["O", 0.8717, 0.8484, 0.9756], ["O", 0.3576, 0.5837, 0.6247], ["O", 0.6251, 0.6114, 0.8701], ["O", 0.3662, 0.3699, 0.4512], ["Ga", 0.7841, 0.2895, 0.628], ["O", 0.7019, 0.9054, 0.8746], ["O", 0.5408, 0.072, 0.6545], ["O", 0.1452, 0.04, 0.6185], ["Ga", 0.0393, 0.0219, 0.8521], ["O", 0.949, 0.9564, 0.9003], ["O", 0.4357, 0.1678, 0.8113], ["O", 0.5075, 0.2633, 0.5256], ["Ga", 0.9494, 0.1805, 0.5544], ["Ga", 0.9064, 0.8101, 0.9202], ["O", 0.0682, 0.1691, 0.8858], ["N", 0.2317, 0.716, 0.4847], ["O", 0.8257, 0.1468, 0.7584], ["Ga", 0.6924, 0.2876, 0.5336], ["O", 0.7224, 0.0216, 0.949], ["O", 0.395, 0.9847, 0.5378], ["O", 0.3348, 0.9069, 0.6244], ["O", 0.8929, 0.5987, 0.6847], ["N", 0.677, 0.2063, 0.5885], ["O", 0.3059, 0.4068, 0.69], ["Ga", 0.2797, 0.1213, 0.7977], ["O", 0.8438, 0.7173, 0.6164], ["Ga", 0.1882, 0.1431, 0.9209], ["Ga", 0.7315, 0.5537, 0.6743], ["O", 0.1369, 0.1548, 0.9754], ["O", 0.6672, 0.6657, 0.4583], ["Ga", 0.4338, 0.1827, 0.8671], ["Ga", 0.9779, 0.6992, 0.653], ["O", 0.8682, 0.3128, 0.8714], ["O", 0.8841, 0.064, 0.8357], ["O", 0.8429, 0.5384, 0.9559], ["O", 0.9943, 0.2809, 0.808], ["O", 0.7094, 0.4231, 0.9117], ["O", 0.0207, 0.6494, 0.7625], ["Ga", 0.4341, 0.4689, 0.6583], ["Ga", 0.3049, 0.8514, 0.7312], ["O", 0.7253, 0.1959, 0.4857], ["O", 0.5573, 0.0415, 0.4747], ["O", 0.3722, 0.4858, 0.8996], ["Ga", 0.2854, 0.012, 0.5807], ["Ga", 0.2666, 0.5103, 0.8523], ["O", 0.1671, 0.9238, 0.704], ["O", 0.9167, 0.5833, 0.5324], ["Ga", 0.8498, 0.2093, 0.8109], ["Ga", 0.413, 0.3478, 0.9264], ["O", 0.6336, 0.63, 0.9687], ["Ga", 0.2268, 0.6486, 0.6523], ["Ga", 0.4419, 0.0591, 0.7141], ["Ga", 0.5913, 0.1828, 0.7845], ["O", 0.9499, 0.9278, 0.7616], ["O", 0.5395, 0.6746, 0.7556], ["N", 0.0046, 0.3773, 0.727], ["Ga", 0.7185, 0.5902, 0.9181], ["O", 0.4509, 0.3248, 0.6331], ["Ga", 0.0512, 0.1551, 0.6414], ["Ga", 0.1864, 0.64, 0.7531], ["Ga", 0.1113, 0.3542, 0.7789], ["O", 0.3114, 0.4772, 0.535], ["O", 0.05, 0.9855, 0.4813], ["O", 0.457, 0.8418, 0.9547], ["N", 0.2308, 0.2439, 0.7601], ["O", 0.7603, 0.9917, 0.6391], ["Ga", 0.9305, 0.9271, 0.5134], ["O", 0.2579, 0.0006, 0.9392], ["O", 0.2793, 0.7592, 0.7818], ["O", 0.1988, 0.5737, 0.9633], ["Ga", 0.8389, 0.6877, 0.5616], ["Ga", 0.9518, 0.7838, 0.7921], ["Ga", 0.3396, 0.3748, 0.7464], ["Ga", 0.3219, 0.8368, 0.5127], ["O", 0.1622, 0.6293, 0.8692], ["Ga", 0.6419, 0.5845, 0.5035], ["Ga", 0.1946, 0.782, 0.8491], ["O", 0.1053, 0.5485, 0.6616], ["Ga", 0.1916, 0.1211, 0.7202], ["O", 0.214, 0.4832, 0.76], ["O", 0.9251, 0.8471, 0.6753], ["O", 0.1763, 0.6335, 0.5613], ["O", 0.3187, 0.1331, 0.6842], ["O", 0.896, 0.281, 0.9645], ["O", 0.755, 0.4435, 0.634], ["Ga", 0.7091, 0.7552, 0.8468], ["Ga", 0.3397, 0.6078, 0.5676], ["O", 0.3055, 0.1632, 0.4858], ["Ga", 0.5953, 0.0974, 0.9283], ["O", 0.7473, 0.5041, 0.7334], ["Ga", 0.524, 0.1895, 0.6102], ["Ga", 0.9097, 0.2279, 0.7192], ["Ga", 0.3791, 0.9122, 0.9135], ["O", 0.1679, 0.3898, 0.8357], ["Ga", 0.1498, 0.1167, 0.4965], ["Ga", 0.7801, 0.9557, 0.7764], ["O", 0.0679, 0.4779, 0.4837], ["Ga", 0.8043, 0.0288, 0.8876], ["O", 0.5213, 0.3293, 0.8739], ["O", 0.5669, 0.1504, 0.7297], ["O", 0.8675, 0.3131, 0.5423], ["O", 0.12, 0.1678, 0.4435], ["Ga", 0.9935, 0.9521, 0.7097], ["Ga", 0.4815, 0.9085, 0.648], ["Ga", 0.1727, 0.5783, 0.5063], ["O", 0.1533, 0.2871, 0.6454], ["O", 0.6448, 0.0328, 0.8018], ["O", 0.1065, 0.1694, 0.5451], ["O", 0.1994, 0.8973, 0.5498], ["Ga", 0.1277, 0.407, 0.685], ["O", 0.0541, 0.8423, 0.8335], ["O", 0.7059, 0.9406, 0.7222], ["Ga", 0.5001, 0.51, 0.8629], ["O", 0.3721, 0.8817, 0.4568], ["Ga", 0.4155, 0.3878, 0.5054], ["Ga", 0.1829, 0.9068, 0.648], ["O", 0.2611, 0.6988, 0.706], ["O", 0.5602, 0.5242, 0.6847], ["O", 0.6967, 0.2796, 0.8133]]}, "structure_after_r2scan": {"lattice_angstrom": [[11.336, 0.0, 0.0], [0.0, 11.336, 0.0], [0.0, 0.0, 32.852]], "sites_fractional": [["Ga", 0.0263, 0.029, 0.4258], ["Ga", 0.2601, 0.2402, 0.4314], ["Ga", 0.9942, 0.4698, 0.4323], ["Ga", 0.2609, 0.76, 0.433], ["Ga", 0.4754, 0.9678, 0.4302], ["Ga", 0.7625, 0.2666, 0.4383], ["Ga", 0.4692, 0.4821, 0.43], ["Ga", 0.7537, 0.7702, 0.4366], ["As", 0.1312, 0.3708, 0.3872], ["As", 0.3803, 0.118, 0.3875], ["As", 0.1299, 0.8768, 0.3881], ["As", 0.371, 0.6269, 0.3881], ["As", 0.6242, 0.3754, 0.3927], ["As", 0.8676, 0.1295, 0.3908], ["As", 0.6247, 0.8723, 0.3886], ["As", 0.8862, 0.634, 0.3953], ["Ga", 0.9993, 0.2505, 0.3456], ["Ga", 0.2514, 0.0006, 0.3442], ["Ga", 0.0012, 0.7498, 0.3462], ["Ga", 0.2472, 0.5011, 0.3446], ["Ga", 0.5042, 0.2502, 0.3462], ["Ga", 0.7475, 0.0012, 0.3459], ["Ga", 0.5009, 0.7474, 0.345], ["Ga", 0.7537, 0.507, 0.3495], ["As", 0.125, 0.125, 0.3019], ["As", 0.375, 0.375, 0.3019], ["As", 0.125, 0.625, 0.3019], ["As", 0.375, 0.875, 0.3019], ["As", 0.625, 0.125, 0.3019], ["As", 0.875, 0.375, 0.3019], ["As", 0.625, 0.625, 0.3019], ["As", 0.875, 0.875, 0.3019], ["Ga", 0.0, 0.0, 0.2588], ["Ga", 0.25, 0.25, 0.2588], ["Ga", 0.0, 0.5, 0.2588], ["Ga", 0.25, 0.75, 0.2588], ["Ga", 0.5, 0.0, 0.2588], ["Ga", 0.75, 0.25, 0.2588], ["Ga", 0.5, 0.5, 0.2588], ["Ga", 0.75, 0.75, 0.2588], ["As", 0.125, 0.375, 0.2157], ["As", 0.375, 0.125, 0.2157], ["As", 0.125, 0.875, 0.2157], ["As", 0.375, 0.625, 0.2157], ["As", 0.625, 0.375, 0.2157], ["As", 0.875, 0.125, 0.2157], ["As", 0.625, 0.875, 0.2157], ["As", 0.875, 0.625, 0.2157], ["Ga", 0.0, 0.25, 0.1725], ["Ga", 0.25, 0.0, 0.1725], ["Ga", 0.0, 0.75, 0.1725], ["Ga", 0.25, 0.5, 0.1725], ["Ga", 0.5, 0.25, 0.1725], ["Ga", 0.75, 0.0, 0.1725], ["Ga", 0.5, 0.75, 0.1725], ["Ga", 0.75, 0.5, 0.1725], ["As", 0.125, 0.125, 0.1294], ["As", 0.375, 0.375, 0.1294], ["As", 0.125, 0.625, 0.1294], ["As", 0.375, 0.875, 0.1294], ["As", 0.625, 0.125, 0.1294], ["As", 0.875, 0.375, 0.1294], ["As", 0.625, 0.625, 0.1294], ["As", 0.875, 0.875, 0.1294], ["Ga", 0.0006, 0.9969, 0.0856], ["Ga", 0.2467, 0.2504, 0.0863], ["Ga", 0.0013, 0.4979, 0.0868], ["Ga", 0.2539, 0.7492, 0.0838], ["Ga", 0.5011, 0.9969, 0.0849], ["Ga", 0.7523, 0.2469, 0.0845], ["Ga", 0.5005, 0.5021, 0.0851], ["Ga", 0.7475, 0.7545, 0.0867], ["As", 0.1183, 0.3713, 0.0432], ["As", 0.369, 0.1212, 0.0421], ["As", 0.1244, 0.8744, 0.0384], ["As", 0.3805, 0.6273, 0.0398], ["As", 0.6305, 0.381, 0.0407], ["As", 0.873, 0.1127, 0.0418], ["As", 0.6212, 0.868, 0.0404], ["As", 0.8775, 0.6299, 0.0457], ["Ga", 0.996, 0.2404, 0.0001], ["Ga", 0.2186, 0.0289, 0.9972], ["Ga", 0.9854, 0.7547, 0.9977], ["Ga", 0.2556, 0.4887, 0.0028], ["Ga", 0.4761, 0.2725, 0.0058], ["Ga", 0.7657, 0.9695, 0.9979], ["Ga", 0.5102, 0.7409, 0.991], ["Ga", 0.7332, 0.5389, 0.0015], ["O", 0.0062, 0.4378, 0.9054], ["O", 0.8673, 0.3842, 0.4561], ["O", 0.6742, 0.1494, 0.8872], ["O", 0.6251, 0.9499, 0.5503], ["O", 0.2918, 0.2354, 0.9018], ["Ga", 0.667, 0.073, 0.6902], ["Ga", 0.676, 0.3063, 0.8716], ["O", 0.1682, 0.035, 0.8322], ["O", 0.9441, 0.7975, 0.5477], ["Ga", 0.079, 0.5763, 0.9225], ["Ga", 0.6982, 0.0216, 0.5001], ["Ga", 0.7262, 0.0352, 0.5868], ["O", 0.2932, 0.014, 0.7531], ["O", 0.3036, 0.8259, 0.8731], ["O", 0.4765, 0.3831, 0.7589], ["N", 0.441, 0.8817, 0.707], ["N", 0.0127, 0.1101, 0.7003], ["Ga", 0.4203, 0.6993, 0.803], ["Ga", 0.8756, 0.4353, 0.5115], ["O", 0.4122, 0.7358, 0.5502], ["Ga", 0.0165, 0.3162, 0.8643], ["Ga", 0.749, 0.8246, 0.6517], ["O", 0.7907, 0.8961, 0.476], ["Ga", 0.5858, 0.796, 0.7254], ["O", 0.6988, 0.4375, 0.5185], ["O", 0.7948, 0.7059, 0.8926], ["O", 0.3476, 0.1445, 0.5979], ["O", 0.0148, 0.7191, 0.9413], ["Ga", 0.4329, 0.1094, 0.5093], ["Ga", 0.5477, 0.9569, 0.8467], ["O", 0.5198, 0.8082, 0.8254], ["Ga", 0.2913, 0.2343, 0.6422], ["O", 0.3676, 0.3798, 0.9818], ["Ga", 0.8985, 0.5207, 0.7335], ["N", 0.8371, 0.0423, 0.5433], ["Ga", 0.857, 0.39, 0.9273], ["Ga", 0.5583, 0.8046, 0.5645], ["O", 0.7647, 0.2049, 0.6818], ["O", 0.5039, 0.224, 0.952], ["N", 0.1021, 0.7558, 0.629], ["N", 0.378, 0.5523, 0.8217], ["Ga", 0.0914, 0.7689, 0.5704], ["N", 0.7671, 0.7931, 0.7991], ["O", 0.6722, 0.718, 0.6855], ["Ga", 0.5646, 0.511, 0.7434], ["N", 0.4611, 0.0324, 0.8895], ["O", 0.4917, 0.5136, 0.4859], ["O", 0.9097, 0.1993, 0.6135], ["O", 0.5724, 0.8194, 0.6201], ["O", 0.6641, 0.6875, 0.5469], ["O", 0.8615, 0.8494, 0.9764], ["O", 0.3409, 0.5767, 0.6255], ["O", 0.6037, 0.6108, 0.8712], ["O", 0.3585, 0.3654, 0.4511], ["Ga", 0.7663, 0.2809, 0.6295], ["O", 0.678, 0.9026, 0.875], ["O", 0.5227, 0.065, 0.6555], ["O", 0.1256, 0.0328, 0.6195], ["Ga", 0.0163, 0.018, 0.8528], ["O", 0.9288, 0.9529, 0.9002], ["O", 0.4138, 0.1652, 0.8126], ["O", 0.4957, 0.258, 0.5265], ["Ga", 0.9359, 0.1724, 0.5562], ["Ga", 0.8896, 0.8069, 0.9213], ["O", 0.0501, 0.1636, 0.8864], ["N", 0.2207, 0.7107, 0.4849], ["O", 0.8066, 0.1426, 0.7604], ["Ga", 0.6792, 0.2804, 0.5344], ["O", 0.7067, 0.0201, 0.9489], ["O", 0.3782, 0.9809, 0.5386], ["O", 0.3164, 0.9015, 0.6258], ["O", 0.8742, 0.5905, 0.6844], ["N", 0.6608, 0.1988, 0.5898], ["O", 0.2879, 0.4034, 0.6915], ["Ga", 0.2597, 0.1168, 0.7983], ["O", 0.8267, 0.7155, 0.6168], ["Ga", 0.1698, 0.141, 0.9223], ["Ga", 0.7117, 0.5472, 0.6758], ["O", 0.1262, 0.1582, 0.9769], ["O", 0.6668, 0.656, 0.4586], ["Ga", 0.4143, 0.1818, 0.8685], ["Ga", 0.9594, 0.693, 0.6532], ["O", 0.8481, 0.3023, 0.8701], ["O", 0.8602, 0.0572, 0.8356], ["O", 0.8279, 0.5359, 0.9554], ["O", 0.9766, 0.2724, 0.8081], ["O", 0.6941, 0.4211, 0.9107], ["O", 0.0, 0.6444, 0.7626], ["Ga", 0.4156, 0.4624, 0.6595], ["Ga", 0.2871, 0.8445, 0.7308], ["O", 0.7141, 0.1893, 0.4864], ["O", 0.5445, 0.0353, 0.4764], ["O", 0.3514, 0.4832, 0.9], ["Ga", 0.2679, 0.0053, 0.5814], ["Ga", 0.2463, 0.5057, 0.853], ["O", 0.1487, 0.9151, 0.7041], ["O", 0.9046, 0.5693, 0.5381], ["Ga", 0.8288, 0.2071, 0.8132], ["Ga", 0.3932, 0.3461, 0.9275], ["O", 0.6209, 0.6297, 0.9696], ["Ga", 0.2076, 0.6406, 0.6519], ["Ga", 0.4232, 0.053, 0.7147], ["Ga", 0.5683, 0.182, 0.7852], ["O", 0.932, 0.9227, 0.7627], ["O", 0.5236, 0.6691, 0.7568], ["N", 0.9858, 0.3711, 0.7274], ["Ga", 0.7008, 0.5889, 0.9188], ["O", 0.4327, 0.3185, 0.6342], ["Ga", 0.0333, 0.1475, 0.6434], ["Ga", 0.1667, 0.6353, 0.7532], ["Ga", 0.0922, 0.3487, 0.7795], ["O", 0.3023, 0.4715, 0.5356], ["O", 0.0371, 0.9831, 0.482], ["O", 0.4441, 0.8429, 0.956], ["N", 0.2125, 0.2401, 0.7606], ["O", 0.7423, 0.9849, 0.6405], ["Ga", 0.9175, 0.9234, 0.5137], ["O", 0.2409, 0.9997, 0.9405], ["O", 0.2623, 0.7535, 0.7803], ["O", 0.1782, 0.5637, 0.9639], ["Ga", 0.8243, 0.6827, 0.562], ["Ga", 0.9295, 0.7792, 0.7928], ["Ga", 0.3206, 0.3715, 0.748], ["Ga", 0.3088, 0.8322, 0.5131], ["O", 0.1411, 0.6233, 0.8701], ["Ga", 0.6324, 0.578, 0.5036], ["Ga", 0.17, 0.7774, 0.8533], ["O", 0.0869, 0.5403, 0.6614], ["Ga", 0.1745, 0.117, 0.721], ["O", 0.1937, 0.4792, 0.7606], ["O", 0.908, 0.8393, 0.677], ["O", 0.1649, 0.6267, 0.5617], ["O", 0.3007, 0.128, 0.6849], ["O", 0.8838, 0.2783, 0.9645], ["O", 0.7342, 0.4343, 0.6365], ["Ga", 0.6874, 0.7538, 0.8479], ["Ga", 0.3277, 0.6022, 0.5682], ["O", 0.2932, 0.1613, 0.487], ["Ga", 0.5757, 0.0937, 0.9291], ["O", 0.7296, 0.4996, 0.7349], ["Ga", 0.5069, 0.1835, 0.6112], ["Ga", 0.892, 0.2207, 0.721], ["Ga", 0.3615, 0.911, 0.9155], ["O", 0.1487, 0.3849, 0.8359], ["Ga", 0.1372, 0.1149, 0.4967], ["Ga", 0.7623, 0.9578, 0.7789], ["O", 0.056, 0.4744, 0.485], ["Ga", 0.782, 0.0241, 0.8889], ["O", 0.5019, 0.3284, 0.8742], ["O", 0.5466, 0.1457, 0.7305], ["O", 0.8541, 0.3035, 0.5431], ["O", 0.1098, 0.1648, 0.4435], ["Ga", 0.9771, 0.9449, 0.711], ["Ga", 0.4635, 0.9007, 0.6489], ["Ga", 0.1652, 0.5716, 0.5065], ["O", 0.1356, 0.279, 0.6474], ["O", 0.6214, 0.0318, 0.8026], ["O", 0.0924, 0.1621, 0.5461], ["O", 0.1847, 0.8888, 0.5509], ["Ga", 0.1096, 0.4011, 0.686], ["O", 0.0329, 0.8364, 0.8342], ["O", 0.6876, 0.937, 0.7241], ["Ga", 0.4798, 0.508, 0.8638], ["O", 0.363, 0.8761, 0.4573], ["Ga", 0.4059, 0.383, 0.5052], ["Ga", 0.1635, 0.8986, 0.6482], ["O", 0.2401, 0.6918, 0.7054], ["O", 0.5413, 0.5182, 0.6863], ["O", 0.6752, 0.2779, 0.8134]]}, "definitions": "The barrier for holes is the channel's valence edge less the insulator's, and that for electrons is the insulator's conduction edge less the channel's. By our own rule, the glass's valence edge passes over one filled level for every 20 anions, which in oxides usually puts it 0.2 to 0.7 eV under the highest, and with nitrogen can put it further. Its conduction edge passes over up to as many empty levels that are spread over fewer than ten atoms.", "run_times": ["r²SCAN and HSE06 on the channel's crystal in our DFT code (8 atoms): 46 s on 16 vCPUs (Intel Xeon).", "melt, quench and vibrations of the glass with PET-MAD, 6 runs (124 atoms): 2,705 to 3,780 s each on 4 vCPUs (AMD EPYC).", "r²SCAN relaxation of the glass in our DFT code, 6 runs (124 atoms): 162 to 2,187 s each on 16 vCPUs (AMD EPYC, Intel Xeon).", "levels of the glass in our DFT code, once with HSE06 and twice with dielectric-dependent PBE0, 6 runs (124 atoms): 413 to 1,172 s each on 16 vCPUs (AMD EPYC, Intel Xeon).", "melt and quench of the insulator on the channel with PET-MAD, 10 runs (257 atoms): 794 to 1,648 s each on 16 vCPUs (AMD EPYC, Intel Xeon).", "r²SCAN relaxation of the stack in our DFT code, 10 runs (257 atoms): 194 to 905 s each on 16 vCPUs (AMD EPYC, Intel Xeon)."]}